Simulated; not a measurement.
{"material": "amorphous Sn₀.₉Hf₀.₁O₁.₂₂N₀.₅₂ on GaN", "family": "amorphous insulators on GaN and silicon carbide", "design": {"channel": "GaN", "host": "Sn", "guest": "Hf", "share": 0.1, "nitrogen": 0.3}, "what": "one periodic stack of amorphous Sn₀.₉Hf₀.₁O₁.₂₂N₀.₅₂ and GaN(0001), with two interfaces", "formula": "Ga120Hf4Sn38H18N144O57", "method": "Quenched from the melt with the learned potential PET-MAD, and partly relaxed in r²SCAN with the channel's inner planes held. The barriers use this stack's line-up, HSE06 edges for the channel, and dielectric-dependent PBE0 edges for the vibrating glass. The channel is two mirrored halves, whose backs are capped with hydrogen and face each other across a gap.", "check_against_measurements": {"summary": "Barriers for holes were compared with 18 photoemission values from three groups, mostly of simple oxides on GaN. A change of insulator within one group's values was 0.63 eV off, against 1.03 eV for predicting no change, but among the metal oxides alone it was hardly better than predicting no change. Barriers for electrons failed the same check (1.6 eV off, no better than no change), and oxynitrides, the interface's own dipole and the other properties are unchecked.", "properties": {"barrier for holes": {"bar": "missed, with an error in a change of 0.63 eV, where 0.5 was allowed and predicting no change gives 1.03", "least_change_taken_as_resolved": "0.65 eV"}}, "failed": {"barrier for electrons": "an error in a change of 1.63 eV, against a bar of 0.50 and 1.60 for predicting no change"}}, "caveats": ["The hybrid's gaps of these glasses can miss those of real films by about 2 eV either way. Silica's is 9.9 eV against a measured 8.9 (Afanas'ev and Stesmans, 2000), and MgO's barriers on GaN are 2.3 eV for holes and 0.1 for electrons, against a measured 1.2 and 2.8 (Supardan and colleagues, 2019)."], "caution": "Some of these results are doubtful; see the notes after them.", "quench_ps": 13.8, "barriers_ev": {"electrons": -0.12, "holes": -0.532}, "r2scan_gap_at_one_k_point_ev": 0.571, "largest_force_left_ev_angstrom": 0.207, "structure_from_learned_potential": {"lattice_angstrom": [[9.567, 5.524, 0.0], [-9.567, 5.524, 0.0], [0.0, 0.0, 47.288]], "sites_fractional": [["Ga", 0.0002, 0.5083, 0.5917], ["Ga", 0.1654, 0.8379, 0.5934], ["Ga", 0.9996, 0.0087, 0.5913], ["Ga", 0.1723, 0.3401, 0.5918], ["Ga", 0.3359, 0.6747, 0.5928], ["Ga", 0.3291, 0.1648, 0.5917], ["Ga", 0.4987, 0.5023, 0.5921], ["Ga", 0.669, 0.8418, 0.5936], ["Ga", 0.5022, 0.0084, 0.5933], ["Ga", 0.6685, 0.3411, 0.5927], ["Ga", 0.8329, 0.6724, 0.5921], ["Ga", 0.8388, 0.1755, 0.5929], ["N", 0.1673, 0.673, 0.5799], ["N", 0.3331, 0.0003, 0.5798], ["N", 0.1672, 0.1722, 0.5784], ["N", 0.3348, 0.5084, 0.579], ["N", 0.5028, 0.8416, 0.5801], ["N", 0.4984, 0.3328, 0.5796], ["N", 0.6665, 0.673, 0.5798], ["N", 0.8328, 0.0071, 0.5793], ["N", 0.6703, 0.1736, 0.5805], ["N", 0.8341, 0.5064, 0.5792], ["N", 0.0004, 0.8398, 0.58], ["N", 0.004, 0.3422, 0.5801], ["Ga", 0.1672, 0.6677, 0.5382], ["Ga", 0.3334, 0.9997, 0.5382], ["Ga", 0.1668, 0.1674, 0.5375], ["Ga", 0.3336, 0.5013, 0.5379], ["Ga", 0.5007, 0.8344, 0.5385], ["Ga", 0.4999, 0.3332, 0.5382], ["Ga", 0.6665, 0.6677, 0.5383], ["Ga", 0.8328, 0.0005, 0.538], ["Ga", 0.6671, 0.1673, 0.5385], ["Ga", 0.8332, 0.5006, 0.5378], ["Ga", 0.0002, 0.834, 0.5382], ["Ga", 0.0006, 0.3342, 0.5382], ["N", 0.0, 0.5, 0.5249], ["N", 0.1667, 0.8333, 0.5249], ["N", 0.0, 0.0, 0.5249], ["N", 0.1667, 0.3333, 0.5249], ["N", 0.3333, 0.6667, 0.5249], ["N", 0.3333, 0.1667, 0.5249], ["N", 0.5, 0.5, 0.5249], ["N", 0.6667, 0.8333, 0.5249], ["N", 0.5, 0.0, 0.5249], ["N", 0.6667, 0.3333, 0.5249], ["N", 0.8333, 0.6667, 0.5249], ["N", 0.8333, 0.1667, 0.5249], ["Ga", 0.0, 0.5, 0.4835], ["Ga", 0.1667, 0.8333, 0.4835], ["Ga", 0.0, 0.0, 0.4835], ["Ga", 0.1667, 0.3333, 0.4835], ["Ga", 0.3333, 0.6667, 0.4835], ["Ga", 0.3333, 0.1667, 0.4835], ["Ga", 0.5, 0.5, 0.4835], ["Ga", 0.6667, 0.8333, 0.4835], ["Ga", 0.5, 0.0, 0.4835], ["Ga", 0.6667, 0.3333, 0.4835], ["Ga", 0.8333, 0.6667, 0.4835], ["Ga", 0.8333, 0.1667, 0.4835], ["N", 0.1667, 0.6667, 0.4699], ["N", 0.3333, 1.0, 0.4699], ["N", 0.1667, 0.1667, 0.4699], ["N", 0.3333, 0.5, 0.4699], ["N", 0.5, 0.8333, 0.4699], ["N", 0.5, 0.3333, 0.4699], ["N", 0.6667, 0.6667, 0.4699], ["N", 0.8333, 1.0, 0.4699], ["N", 0.6667, 0.1667, 0.4699], ["N", 0.8333, 0.5, 0.4699], ["N", 0.0, 0.8333, 0.4699], ["N", 1.0, 0.3333, 0.4699], ["Ga", 0.1667, 0.6667, 0.4286], ["Ga", 0.3333, 1.0, 0.4286], ["Ga", 0.1667, 0.1667, 0.4286], ["Ga", 0.3333, 0.5, 0.4286], ["Ga", 0.5, 0.8333, 0.4286], ["Ga", 0.5, 0.3333, 0.4286], ["Ga", 0.6667, 0.6667, 0.4286], ["Ga", 0.8333, 1.0, 0.4286], ["Ga", 0.6667, 0.1667, 0.4286], ["Ga", 0.8333, 0.5, 0.4286], ["Ga", 0.0, 0.8333, 0.4286], ["Ga", 1.0, 0.3333, 0.4286], ["N", 0.0, 0.5, 0.415], ["N", 0.1667, 0.8333, 0.415], ["N", 0.0, 0.0, 0.415], ["N", 0.1667, 0.3333, 0.415], ["N", 0.3333, 0.6667, 0.415], ["N", 0.3333, 0.1667, 0.415], ["N", 0.5, 0.5, 0.415], ["N", 0.6667, 0.8333, 0.415], ["N", 0.5, 0.0, 0.415], ["N", 0.6667, 0.3333, 0.415], ["N", 0.8333, 0.6667, 0.415], ["N", 0.8333, 0.1667, 0.415], ["Ga", 0.0, 0.5, 0.3736], ["Ga", 0.1667, 0.8333, 0.3736], ["Ga", 0.0, 0.0, 0.3736], ["Ga", 0.1667, 0.3333, 0.3736], ["Ga", 0.3333, 0.6667, 0.3736], ["Ga", 0.3333, 0.1667, 0.3736], ["Ga", 0.5, 0.5, 0.3736], ["Ga", 0.6667, 0.8333, 0.3736], ["Ga", 0.5, 0.0, 0.3736], ["Ga", 0.6667, 0.3333, 0.3736], ["Ga", 0.8333, 0.6667, 0.3736], ["Ga", 0.8333, 0.1667, 0.3736], ["N", 0.1667, 0.6667, 0.3601], ["N", 0.3333, 1.0, 0.3601], ["N", 0.1667, 0.1667, 0.3601], ["N", 0.3333, 0.5, 0.3601], ["N", 0.5, 0.8333, 0.3601], ["N", 0.5, 0.3333, 0.3601], ["N", 0.6667, 0.6667, 0.3601], ["N", 0.8333, 1.0, 0.3601], ["N", 0.6667, 0.1667, 0.3601], ["N", 0.8333, 0.5, 0.3601], ["N", 0.0, 0.8333, 0.3601], ["N", 1.0, 0.3333, 0.3601], ["H", 0.3333, 1.0, 0.3385], ["H", 0.1667, 0.1667, 0.3385], ["H", 0.3333, 0.5, 0.3385], ["H", 0.5, 0.8333, 0.3385], ["H", 0.6667, 0.6667, 0.3385], ["H", 0.6667, 0.1667, 0.3385], ["H", 0.8333, 0.5, 0.3385], ["H", 0.0, 0.8333, 0.3385], ["H", 1.0, 0.3333, 0.3385], ["Ga", 0.0014, 0.4948, 0.9973], ["Ga", 0.1523, 0.8287, 0.9947], ["Ga", 0.0047, 0.0049, 0.0042], ["Ga", 0.1729, 0.3333, 0.9982], ["Ga", 0.335, 0.6655, 0.9999], ["Ga", 0.3387, 0.1615, 0.0002], ["Ga", 0.5066, 0.4976, 0.9987], ["Ga", 0.6735, 0.8304, 0.0024], ["Ga", 0.5001, 0.9936, 0.0032], ["Ga", 0.671, 0.3294, 0.0014], ["Ga", 0.8306, 0.6559, 0.0047], ["Ga", 0.8389, 0.1644, 0.998], ["N", 0.1664, 0.6681, 0.011], ["N", 0.3275, 0.9887, 0.0127], ["N", 0.1759, 0.1701, 0.014], ["N", 0.3392, 0.4998, 0.0123], ["N", 0.5029, 0.8276, 0.014], ["N", 0.5044, 0.3313, 0.0136], ["N", 0.6648, 0.6611, 0.0151], ["N", 0.8338, 0.0004, 0.0148], ["N", 0.6702, 0.1624, 0.0135], ["N", 0.8373, 0.4925, 0.0146], ["N", 0.9957, 0.8303, 0.0144], ["N", 0.0049, 0.3301, 0.0129], ["Ga", 0.1659, 0.6674, 0.0533], ["Ga", 0.3309, 0.9976, 0.0544], ["Ga", 0.1689, 0.1688, 0.0551], ["Ga", 0.334, 0.4996, 0.0542], ["Ga", 0.4998, 0.8318, 0.0554], ["Ga", 0.5005, 0.3334, 0.0548], ["Ga", 0.6654, 0.6654, 0.0558], ["Ga", 0.8331, 0.0011, 0.0556], ["Ga", 0.6684, 0.1667, 0.055], ["Ga", 0.8345, 0.4981, 0.0555], ["Ga", 0.0009, 0.8331, 0.0554], ["Ga", 0.0008, 0.3331, 0.054], ["N", 0.0, 0.5, 0.0685], ["N", 0.1667, 0.8333, 0.0685], ["N", 0.0, 0.0, 0.0685], ["N", 0.1667, 0.3333, 0.0685], ["N", 0.3333, 0.6667, 0.0685], ["N", 0.3333, 0.1667, 0.0685], ["N", 0.5, 0.5, 0.0685], ["N", 0.6667, 0.8333, 0.0685], ["N", 0.5, 0.0, 0.0685], ["N", 0.6667, 0.3333, 0.0685], ["N", 0.8333, 0.6667, 0.0685], ["N", 0.8333, 0.1667, 0.0685], ["Ga", 0.0, 0.5, 0.1098], ["Ga", 0.1667, 0.8333, 0.1098], ["Ga", 0.0, 0.0, 0.1098], ["Ga", 0.1667, 0.3333, 0.1098], ["Ga", 0.3333, 0.6667, 0.1098], ["Ga", 0.3333, 0.1667, 0.1098], ["Ga", 0.5, 0.5, 0.1098], ["Ga", 0.6667, 0.8333, 0.1098], ["Ga", 0.5, 0.0, 0.1098], ["Ga", 0.6667, 0.3333, 0.1098], ["Ga", 0.8333, 0.6667, 0.1098], ["Ga", 0.8333, 0.1667, 0.1098], ["N", 0.1667, 0.6667, 0.1234], ["N", 0.3333, 1.0, 0.1234], ["N", 0.1667, 0.1667, 0.1234], ["N", 0.3333, 0.5, 0.1234], ["N", 0.5, 0.8333, 0.1234], ["N", 0.5, 0.3333, 0.1234], ["N", 0.6667, 0.6667, 0.1234], ["N", 0.8333, 1.0, 0.1234], ["N", 0.6667, 0.1667, 0.1234], ["N", 0.8333, 0.5, 0.1234], ["N", 0.0, 0.8333, 0.1234], ["N", 1.0, 0.3333, 0.1234], ["Ga", 0.1667, 0.6667, 0.1648], ["Ga", 0.3333, 1.0, 0.1648], ["Ga", 0.1667, 0.1667, 0.1648], ["Ga", 0.3333, 0.5, 0.1648], ["Ga", 0.5, 0.8333, 0.1648], ["Ga", 0.5, 0.3333, 0.1648], ["Ga", 0.6667, 0.6667, 0.1648], ["Ga", 0.8333, 1.0, 0.1648], ["Ga", 0.6667, 0.1667, 0.1648], ["Ga", 0.8333, 0.5, 0.1648], ["Ga", 0.0, 0.8333, 0.1648], ["Ga", 1.0, 0.3333, 0.1648], ["N", 0.0, 0.5, 0.1783], ["N", 0.1667, 0.8333, 0.1783], ["N", 0.0, 0.0, 0.1783], ["N", 0.1667, 0.3333, 0.1783], ["N", 0.3333, 0.6667, 0.1783], ["N", 0.3333, 0.1667, 0.1783], ["N", 0.5, 0.5, 0.1783], ["N", 0.6667, 0.8333, 0.1783], ["N", 0.5, 0.0, 0.1783], ["N", 0.6667, 0.3333, 0.1783], ["N", 0.8333, 0.6667, 0.1783], ["N", 0.8333, 0.1667, 0.1783], ["Ga", 0.0, 0.5, 0.2197], ["Ga", 0.1667, 0.8333, 0.2197], ["Ga", 0.0, 0.0, 0.2197], ["Ga", 0.1667, 0.3333, 0.2197], ["Ga", 0.3333, 0.6667, 0.2197], ["Ga", 0.3333, 0.1667, 0.2197], ["Ga", 0.5, 0.5, 0.2197], ["Ga", 0.6667, 0.8333, 0.2197], ["Ga", 0.5, 0.0, 0.2197], ["Ga", 0.6667, 0.3333, 0.2197], ["Ga", 0.8333, 0.6667, 0.2197], ["Ga", 0.8333, 0.1667, 0.2197], ["N", 0.1667, 0.6667, 0.2332], ["N", 0.3333, 1.0, 0.2332], ["N", 0.1667, 0.1667, 0.2332], ["N", 0.3333, 0.5, 0.2332], ["N", 0.5, 0.8333, 0.2332], ["N", 0.5, 0.3333, 0.2332], ["N", 0.6667, 0.6667, 0.2332], ["N", 0.8333, 1.0, 0.2332], ["N", 0.6667, 0.1667, 0.2332], ["N", 0.8333, 0.5, 0.2332], ["N", 0.0, 0.8333, 0.2332], ["N", 1.0, 0.3333, 0.2332], ["H", 0.3333, 1.0, 0.2548], ["H", 0.1667, 0.1667, 0.2548], ["H", 0.3333, 0.5, 0.2548], ["H", 0.5, 0.8333, 0.2548], ["H", 0.6667, 0.6667, 0.2548], ["H", 0.6667, 0.1667, 0.2548], ["H", 0.8333, 0.5, 0.2548], ["H", 0.0, 0.8333, 0.2548], ["H", 1.0, 0.3333, 0.2548], ["O", 0.2408, 0.9023, 0.7474], ["Sn", 0.5223, 0.1469, 0.9404], ["N", 0.9593, 0.5719, 0.8337], ["Sn", 0.3573, 0.3205, 0.6519], ["N", 0.2998, 0.7565, 0.7983], ["N", 0.394, 0.6919, 0.7403], ["N", 0.1406, 0.464, 0.8056], ["O", 0.3481, 0.7953, 0.6843], ["O", 0.5236, 0.4806, 0.9583], ["O", 0.4621, 0.1215, 0.8651], ["Sn", 0.8397, 0.5327, 0.6595], ["O", 0.3745, 0.4343, 0.6903], ["N", 0.0848, 0.8286, 0.9554], ["N", 0.1736, 0.9138, 0.8123], ["O", 0.2289, 0.581, 0.9013], ["O", 0.1441, 0.8331, 0.6337], ["Sn", 0.4543, 0.7813, 0.8249], ["O", 0.0051, 0.522, 0.633], ["O", 0.3371, 0.715, 0.6317], ["O", 0.1851, 0.3473, 0.6314], ["Sn", 0.5665, 0.8725, 0.7525], ["Sn", 0.189, 0.264, 0.7116], ["Sn", 0.8856, 0.824, 0.9477], ["O", 0.9948, 0.0194, 0.9655], ["Sn", 0.4111, 0.6228, 0.8873], ["O", 0.5212, 0.3097, 0.9157], ["Sn", 0.4951, 0.9808, 0.8832], ["Hf", 0.4592, 0.2946, 0.8729], ["Sn", 0.6945, 0.4995, 0.9337], ["Sn", 0.5343, 0.8362, 0.943], ["O", 0.8134, 0.3364, 0.7823], ["N", 0.4338, 0.181, 0.7865], ["Sn", 0.341, 0.6023, 0.7015], ["O", 0.6195, 0.4203, 0.8516], ["Hf", 0.1084, 0.8323, 0.7175], ["O", 0.8684, 0.2252, 0.8372], ["Sn", 0.9404, 0.3974, 0.8149], ["N", 0.9528, 0.5858, 0.7544], ["O", 0.9907, 0.0224, 0.6306], ["N", 0.8866, 0.9418, 0.8004], ["O", 0.4068, 0.5978, 0.8446], ["O", 0.1939, 0.1786, 0.6754], ["Sn", 0.642, 0.6599, 0.6512], ["Sn", 0.022, 0.159, 0.9331], ["O", 0.6531, 0.1292, 0.9133], ["O", 0.6557, 0.328, 0.7306], ["O", 0.621, 0.5924, 0.7369], ["O", 0.9028, 0.9596, 0.9151], ["Hf", 0.8457, 0.022, 0.6603], ["N", 0.4923, 0.4942, 0.6313], ["O", 0.5231, 0.9874, 0.964], ["O", 0.1071, 0.1221, 0.743], ["N", 0.7055, 0.5759, 0.6852], ["N", 0.5405, 0.8283, 0.9002], ["Sn", 0.7699, 0.7617, 0.7108], ["Sn", 0.3538, 0.3264, 0.9368], ["O", 0.1843, 0.4224, 0.7323], ["Sn", 0.3058, 0.2485, 0.7727], ["O", 0.3016, 0.2944, 0.8534], ["O", 0.3695, 0.9794, 0.9167], ["N", 0.5537, 0.0226, 0.7727], ["Sn", 0.1468, 0.7595, 0.8392], ["Sn", 0.9466, 0.3552, 0.7154], ["Sn", 0.5867, 0.6008, 0.7784], ["O", 0.8525, 0.1649, 0.9583], ["O", 0.0128, 0.6751, 0.6845], ["Sn", 0.112, 0.9808, 0.6564], ["O", 0.6819, 0.3204, 0.961], ["Sn", 0.0839, 0.0249, 0.8226], ["N", 0.3819, 0.4643, 0.7854], ["Sn", 0.1756, 0.695, 0.6583], ["Sn", 0.1654, 0.5033, 0.939], ["O", 0.3546, 0.6731, 0.9594], ["Sn", 0.8124, 0.032, 0.8286], ["Sn", 0.2655, 0.5721, 0.7722], ["O", 0.5052, 0.2713, 0.6763], ["O", 0.5448, 0.7221, 0.6832], ["Sn", 0.2615, 0.3917, 0.8238], ["N", 0.6746, 0.8523, 0.6349], ["N", 0.1535, 0.2038, 0.8015], ["O", 0.7851, 0.6922, 0.9134], ["O", 0.8282, 0.355, 0.6766], ["N", 0.9966, 0.4847, 0.9579], ["N", 0.1926, 0.3435, 0.9571], ["N", 0.0653, 0.6204, 0.7538], ["Sn", 0.6313, 0.1982, 0.6603], ["O", 0.9403, 0.8196, 0.7382], ["O", 0.6172, 0.9428, 0.8439], ["Sn", 0.922, 0.9778, 0.7588], ["O", 0.5112, 0.0277, 0.6337], ["O", 0.9835, 0.2182, 0.6871], ["O", 0.805, 0.4438, 0.9103], ["O", 0.2952, 0.1397, 0.6305], ["O", 0.9528, 0.0169, 0.8551], ["O", 0.58, 0.7731, 0.7907], ["Sn", 0.8475, 0.318, 0.9329], ["Sn", 0.6211, 0.2326, 0.7679], ["N", 0.1965, 0.1572, 0.9131], ["N", 0.9076, 0.9014, 0.6806], ["O", 0.3399, 0.8135, 0.8574], ["O", 0.2137, 0.9577, 0.6882], ["O", 0.7562, 0.7278, 0.8515], ["N", 0.7479, 0.9109, 0.7341], ["O", 0.3676, 0.2891, 0.7319], ["O", 0.8192, 0.6633, 0.6319], ["O", 0.0532, 0.8226, 0.8693], ["O", 0.7259, 0.5649, 0.7944], ["Hf", 0.8937, 0.8388, 0.8807], ["O", 0.8702, 0.1942, 0.6329], ["Sn", 0.5533, 0.4084, 0.7108], ["Sn", 0.3403, 0.9596, 0.7845], ["Sn", 0.2094, 0.0001, 0.9336], ["O", 0.6875, 0.8233, 0.9625], ["O", 0.8004, 0.6348, 0.9661], ["O", 0.6984, 0.357, 0.6319], ["Sn", 0.0343, 0.3594, 0.6525], ["Sn", 0.51, 0.862, 0.6563], ["N", 0.1444, 0.5163, 0.6813], ["Sn", 0.779, 0.5778, 0.8347], ["N", 0.3606, 0.1584, 0.9605], ["O", 0.6697, 0.0445, 0.676], ["O", 0.438, 0.4698, 0.9012], ["O", 0.0022, 0.3074, 0.9122]]}, "structure_after_r2scan": {"lattice_angstrom": [[9.567, 5.524, 0.0], [-9.567, 5.524, 0.0], [0.0, 0.0, 47.288]], "sites_fractional": [["Ga", 0.9993, 0.5078, 0.5922], ["Ga", 0.1662, 0.8366, 0.5926], ["Ga", 0.9971, 0.0042, 0.5916], ["Ga", 0.1663, 0.3397, 0.5926], ["Ga", 0.3342, 0.6722, 0.5937], ["Ga", 0.3303, 0.1678, 0.5915], ["Ga", 0.4958, 0.5014, 0.5921], ["Ga", 0.6684, 0.838, 0.5939], ["Ga", 0.5011, 0.0043, 0.5935], ["Ga", 0.6671, 0.3391, 0.5952], ["Ga", 0.8317, 0.6696, 0.5925], ["Ga", 0.8367, 0.1728, 0.5944], ["N", 0.1671, 0.6715, 0.5795], ["N", 0.3332, 0.002, 0.5796], ["N", 0.1646, 0.1718, 0.579], ["N", 0.3305, 0.5054, 0.5789], ["N", 0.5016, 0.8377, 0.5799], ["N", 0.4996, 0.3339, 0.5797], ["N", 0.6657, 0.6699, 0.5794], ["N", 0.8319, 0.0056, 0.5794], ["N", 0.6695, 0.173, 0.581], ["N", 0.8317, 0.5033, 0.5796], ["N", 0.9992, 0.8365, 0.5796], ["N", 0.9998, 0.3403, 0.58], ["Ga", 0.1672, 0.6673, 0.5383], ["Ga", 0.3337, 0.0, 0.5383], ["Ga", 0.1664, 0.1677, 0.538], ["Ga", 0.3329, 0.501, 0.5382], ["Ga", 0.5004, 0.8338, 0.5388], ["Ga", 0.5008, 0.3336, 0.5385], ["Ga", 0.6665, 0.6674, 0.5384], ["Ga", 0.8325, 0.0007, 0.5384], ["Ga", 0.6675, 0.1679, 0.5393], ["Ga", 0.8326, 0.4999, 0.5384], ["Ga", 0.9998, 0.8334, 0.5383], ["Ga", 0.9999, 0.3339, 0.5386], ["N", 0.0, 0.5, 0.5249], ["N", 0.1667, 0.8333, 0.5249], ["N", 0.0, 0.0, 0.5249], ["N", 0.1667, 0.3333, 0.5249], ["N", 0.3333, 0.6667, 0.5249], ["N", 0.3333, 0.1667, 0.5249], ["N", 0.5, 0.5, 0.5249], ["N", 0.6667, 0.8333, 0.5249], ["N", 0.5, 0.0, 0.5249], ["N", 0.6667, 0.3333, 0.5249], ["N", 0.8333, 0.6667, 0.5249], ["N", 0.8333, 0.1667, 0.5249], ["Ga", 0.0, 0.5, 0.4835], ["Ga", 0.1667, 0.8333, 0.4835], ["Ga", 0.0, 0.0, 0.4835], ["Ga", 0.1667, 0.3333, 0.4835], ["Ga", 0.3333, 0.6667, 0.4835], ["Ga", 0.3333, 0.1667, 0.4835], ["Ga", 0.5, 0.5, 0.4835], ["Ga", 0.6667, 0.8333, 0.4835], ["Ga", 0.5, 0.0, 0.4835], ["Ga", 0.6667, 0.3333, 0.4835], ["Ga", 0.8333, 0.6667, 0.4835], ["Ga", 0.8333, 0.1667, 0.4835], ["N", 0.1667, 0.6667, 0.4699], ["N", 0.3333, 1.0, 0.4699], ["N", 0.1667, 0.1667, 0.4699], ["N", 0.3333, 0.5, 0.4699], ["N", 0.5, 0.8333, 0.4699], ["N", 0.5, 0.3333, 0.4699], ["N", 0.6667, 0.6667, 0.4699], ["N", 0.8333, 1.0, 0.4699], ["N", 0.6667, 0.1667, 0.4699], ["N", 0.8333, 0.5, 0.4699], ["N", 0.0, 0.8333, 0.4699], ["N", 1.0, 0.3333, 0.4699], ["Ga", 0.1667, 0.6667, 0.4286], ["Ga", 0.3333, 1.0, 0.4286], ["Ga", 0.1667, 0.1667, 0.4286], ["Ga", 0.3333, 0.5, 0.4286], ["Ga", 0.5, 0.8333, 0.4286], ["Ga", 0.5, 0.3333, 0.4286], ["Ga", 0.6667, 0.6667, 0.4286], ["Ga", 0.8333, 1.0, 0.4286], ["Ga", 0.6667, 0.1667, 0.4286], ["Ga", 0.8333, 0.5, 0.4286], ["Ga", 0.0, 0.8333, 0.4286], ["Ga", 1.0, 0.3333, 0.4286], ["N", 0.0, 0.5, 0.415], ["N", 0.1667, 0.8333, 0.415], ["N", 0.0, 0.0, 0.415], ["N", 0.1667, 0.3333, 0.415], ["N", 0.3333, 0.6667, 0.415], ["N", 0.3333, 0.1667, 0.415], ["N", 0.5, 0.5, 0.415], ["N", 0.6667, 0.8333, 0.415], ["N", 0.5, 0.0, 0.415], ["N", 0.6667, 0.3333, 0.415], ["N", 0.8333, 0.6667, 0.415], ["N", 0.8333, 0.1667, 0.415], ["Ga", 0.0, 0.5, 0.3736], ["Ga", 0.1667, 0.8333, 0.3736], ["Ga", 0.0, 0.0, 0.3736], ["Ga", 0.1667, 0.3333, 0.3736], ["Ga", 0.3333, 0.6667, 0.3736], ["Ga", 0.3333, 0.1667, 0.3736], ["Ga", 0.5, 0.5, 0.3736], ["Ga", 0.6667, 0.8333, 0.3736], ["Ga", 0.5, 0.0, 0.3736], ["Ga", 0.6667, 0.3333, 0.3736], ["Ga", 0.8333, 0.6667, 0.3736], ["Ga", 0.8333, 0.1667, 0.3736], ["N", 0.1667, 0.6667, 0.3601], ["N", 0.3333, 1.0, 0.3601], ["N", 0.1667, 0.1667, 0.3601], ["N", 0.3333, 0.5, 0.3601], ["N", 0.5, 0.8333, 0.3601], ["N", 0.5, 0.3333, 0.3601], ["N", 0.6667, 0.6667, 0.3601], ["N", 0.8333, 1.0, 0.3601], ["N", 0.6667, 0.1667, 0.3601], ["N", 0.8333, 0.5, 0.3601], ["N", 0.0, 0.8333, 0.3601], ["N", 1.0, 0.3333, 0.3601], ["H", 0.3333, 1.0, 0.3385], ["H", 0.1667, 0.1667, 0.3385], ["H", 0.3333, 0.5, 0.3385], ["H", 0.5, 0.8333, 0.3385], ["H", 0.6667, 0.6667, 0.3385], ["H", 0.6667, 0.1667, 0.3385], ["H", 0.8333, 0.5, 0.3385], ["H", 0.0, 0.8333, 0.3385], ["H", 1.0, 0.3333, 0.3385], ["Ga", 0.9996, 0.4934, 0.9973], ["Ga", 0.15, 0.8263, 0.9948], ["Ga", 0.003, 0.0033, 0.0038], ["Ga", 0.1703, 0.3314, 0.9986], ["Ga", 0.3341, 0.6647, 0.9999], ["Ga", 0.3378, 0.1594, 0.0004], ["Ga", 0.505, 0.4972, 0.9991], ["Ga", 0.6714, 0.83, 0.0018], ["Ga", 0.4996, 0.9926, 0.0027], ["Ga", 0.6694, 0.3289, 0.0014], ["Ga", 0.8292, 0.655, 0.0044], ["Ga", 0.8383, 0.1637, 0.998], ["N", 0.1652, 0.6666, 0.0112], ["N", 0.3271, 0.9869, 0.0129], ["N", 0.1743, 0.1679, 0.014], ["N", 0.3375, 0.4987, 0.0126], ["N", 0.5019, 0.8269, 0.014], ["N", 0.5029, 0.3305, 0.0138], ["N", 0.6641, 0.6612, 0.015], ["N", 0.8328, 0.9992, 0.0147], ["N", 0.6696, 0.1619, 0.0134], ["N", 0.836, 0.492, 0.0147], ["N", 0.9944, 0.8293, 0.0144], ["N", 0.0035, 0.3291, 0.0132], ["Ga", 0.1657, 0.6672, 0.0533], ["Ga", 0.331, 0.9973, 0.0543], ["Ga", 0.1686, 0.1685, 0.055], ["Ga", 0.3338, 0.4996, 0.0542], ["Ga", 0.4998, 0.8318, 0.0553], ["Ga", 0.5004, 0.3333, 0.0548], ["Ga", 0.6654, 0.6657, 0.0557], ["Ga", 0.8329, 0.0009, 0.0554], ["Ga", 0.6682, 0.1665, 0.0548], ["Ga", 0.8344, 0.4981, 0.0554], ["Ga", 0.0006, 0.833, 0.0553], ["Ga", 0.0005, 0.3329, 0.0541], ["N", 0.0, 0.5, 0.0685], ["N", 0.1667, 0.8333, 0.0685], ["N", 0.0, 0.0, 0.0685], ["N", 0.1667, 0.3333, 0.0685], ["N", 0.3333, 0.6667, 0.0685], ["N", 0.3333, 0.1667, 0.0685], ["N", 0.5, 0.5, 0.0685], ["N", 0.6667, 0.8333, 0.0685], ["N", 0.5, 0.0, 0.0685], ["N", 0.6667, 0.3333, 0.0685], ["N", 0.8333, 0.6667, 0.0685], ["N", 0.8333, 0.1667, 0.0685], ["Ga", 0.0, 0.5, 0.1098], ["Ga", 0.1667, 0.8333, 0.1098], ["Ga", 0.0, 0.0, 0.1098], ["Ga", 0.1667, 0.3333, 0.1098], ["Ga", 0.3333, 0.6667, 0.1098], ["Ga", 0.3333, 0.1667, 0.1098], ["Ga", 0.5, 0.5, 0.1098], ["Ga", 0.6667, 0.8333, 0.1098], ["Ga", 0.5, 0.0, 0.1098], ["Ga", 0.6667, 0.3333, 0.1098], ["Ga", 0.8333, 0.6667, 0.1098], ["Ga", 0.8333, 0.1667, 0.1098], ["N", 0.1667, 0.6667, 0.1234], ["N", 0.3333, 1.0, 0.1234], ["N", 0.1667, 0.1667, 0.1234], ["N", 0.3333, 0.5, 0.1234], ["N", 0.5, 0.8333, 0.1234], ["N", 0.5, 0.3333, 0.1234], ["N", 0.6667, 0.6667, 0.1234], ["N", 0.8333, 1.0, 0.1234], ["N", 0.6667, 0.1667, 0.1234], ["N", 0.8333, 0.5, 0.1234], ["N", 0.0, 0.8333, 0.1234], ["N", 1.0, 0.3333, 0.1234], ["Ga", 0.1667, 0.6667, 0.1648], ["Ga", 0.3333, 1.0, 0.1648], ["Ga", 0.1667, 0.1667, 0.1648], ["Ga", 0.3333, 0.5, 0.1648], ["Ga", 0.5, 0.8333, 0.1648], ["Ga", 0.5, 0.3333, 0.1648], ["Ga", 0.6667, 0.6667, 0.1648], ["Ga", 0.8333, 1.0, 0.1648], ["Ga", 0.6667, 0.1667, 0.1648], ["Ga", 0.8333, 0.5, 0.1648], ["Ga", 0.0, 0.8333, 0.1648], ["Ga", 1.0, 0.3333, 0.1648], ["N", 0.0, 0.5, 0.1783], ["N", 0.1667, 0.8333, 0.1783], ["N", 0.0, 0.0, 0.1783], ["N", 0.1667, 0.3333, 0.1783], ["N", 0.3333, 0.6667, 0.1783], ["N", 0.3333, 0.1667, 0.1783], ["N", 0.5, 0.5, 0.1783], ["N", 0.6667, 0.8333, 0.1783], ["N", 0.5, 0.0, 0.1783], ["N", 0.6667, 0.3333, 0.1783], ["N", 0.8333, 0.6667, 0.1783], ["N", 0.8333, 0.1667, 0.1783], ["Ga", 0.0, 0.5, 0.2197], ["Ga", 0.1667, 0.8333, 0.2197], ["Ga", 0.0, 0.0, 0.2197], ["Ga", 0.1667, 0.3333, 0.2197], ["Ga", 0.3333, 0.6667, 0.2197], ["Ga", 0.3333, 0.1667, 0.2197], ["Ga", 0.5, 0.5, 0.2197], ["Ga", 0.6667, 0.8333, 0.2197], ["Ga", 0.5, 0.0, 0.2197], ["Ga", 0.6667, 0.3333, 0.2197], ["Ga", 0.8333, 0.6667, 0.2197], ["Ga", 0.8333, 0.1667, 0.2197], ["N", 0.1667, 0.6667, 0.2332], ["N", 0.3333, 1.0, 0.2332], ["N", 0.1667, 0.1667, 0.2332], ["N", 0.3333, 0.5, 0.2332], ["N", 0.5, 0.8333, 0.2332], ["N", 0.5, 0.3333, 0.2332], ["N", 0.6667, 0.6667, 0.2332], ["N", 0.8333, 1.0, 0.2332], ["N", 0.6667, 0.1667, 0.2332], ["N", 0.8333, 0.5, 0.2332], ["N", 0.0, 0.8333, 0.2332], ["N", 1.0, 0.3333, 0.2332], ["H", 0.3333, 1.0, 0.2548], ["H", 0.1667, 0.1667, 0.2548], ["H", 0.3333, 0.5, 0.2548], ["H", 0.5, 0.8333, 0.2548], ["H", 0.6667, 0.6667, 0.2548], ["H", 0.6667, 0.1667, 0.2548], ["H", 0.8333, 0.5, 0.2548], ["H", 0.0, 0.8333, 0.2548], ["H", 1.0, 0.3333, 0.2548], ["O", 0.1727, 0.8689, 0.7437], ["Sn", 0.5219, 0.1459, 0.9395], ["N", 0.8993, 0.5422, 0.8335], ["Sn", 0.3338, 0.3346, 0.6529], ["N", 0.2426, 0.7265, 0.7964], ["N", 0.3586, 0.6663, 0.7412], ["N", 0.0883, 0.442, 0.8067], ["O", 0.3545, 0.8028, 0.683], ["O", 0.5198, 0.4803, 0.9591], ["O", 0.4082, 0.0983, 0.8669], ["Sn", 0.8274, 0.5278, 0.6607], ["O", 0.3321, 0.4314, 0.6914], ["N", 0.0788, 0.8227, 0.9558], ["N", 0.1211, 0.8868, 0.8107], ["O", 0.2259, 0.5867, 0.9025], ["O", 0.1544, 0.8405, 0.6323], ["Sn", 0.3977, 0.7541, 0.8233], ["O", 0.0036, 0.5273, 0.6324], ["O", 0.333, 0.7091, 0.6321], ["O", 0.1712, 0.3549, 0.6322], ["Sn", 0.5244, 0.854, 0.7531], ["Sn", 0.1538, 0.2535, 0.7118], ["Sn", 0.8786, 0.8202, 0.9472], ["O", 0.9953, 0.0165, 0.9651], ["Sn", 0.3997, 0.6132, 0.8859], ["O", 0.5131, 0.308, 0.916], ["Sn", 0.4452, 0.9503, 0.8793], ["Hf", 0.398, 0.2673, 0.8757], ["Sn", 0.6881, 0.4937, 0.9339], ["Sn", 0.5278, 0.8327, 0.9414], ["O", 0.7553, 0.2868, 0.7839], ["N", 0.3761, 0.15, 0.7855], ["Sn", 0.331, 0.6125, 0.7004], ["O", 0.5604, 0.3949, 0.8548], ["Hf", 0.0506, 0.8449, 0.7122], ["O", 0.826, 0.2006, 0.8393], ["Sn", 0.8859, 0.3673, 0.816], ["N", 0.9063, 0.5981, 0.7692], ["O", 0.9859, 0.9979, 0.6305], ["N", 0.8396, 0.9172, 0.801], ["O", 0.3628, 0.5755, 0.8437], ["O", 0.1622, 0.1753, 0.6735], ["Sn", 0.6365, 0.6522, 0.651], ["Sn", 0.0193, 0.1554, 0.9328], ["O", 0.6673, 0.145, 0.9156], ["O", 0.617, 0.3197, 0.7328], ["O", 0.5795, 0.5804, 0.7372], ["O", 0.9012, 0.9558, 0.9148], ["Hf", 0.8541, 0.023, 0.663], ["N", 0.4766, 0.4988, 0.631], ["O", 0.521, 0.9853, 0.9637], ["O", 0.0719, 0.0907, 0.7405], ["N", 0.6911, 0.5703, 0.6862], ["N", 0.5248, 0.8229, 0.8982], ["Sn", 0.7275, 0.7559, 0.7114], ["Sn", 0.3503, 0.3225, 0.9387], ["O", 0.1204, 0.386, 0.7372], ["Sn", 0.2577, 0.2279, 0.7724], ["O", 0.246, 0.2656, 0.8531], ["O", 0.3653, 0.9712, 0.918], ["N", 0.4887, 0.9958, 0.7694], ["Sn", 0.0907, 0.7286, 0.8368], ["Sn", 0.919, 0.3566, 0.7187], ["Sn", 0.5348, 0.5793, 0.7786], ["O", 0.8574, 0.1659, 0.9588], ["O", 0.0024, 0.6848, 0.6825], ["Sn", 0.1383, 0.9997, 0.653], ["O", 0.6773, 0.3222, 0.9615], ["Sn", 0.0372, 0.0026, 0.8223], ["N", 0.3294, 0.4415, 0.7856], ["Sn", 0.1738, 0.7031, 0.6589], ["Sn", 0.162, 0.498, 0.939], ["O", 0.3511, 0.6698, 0.9598], ["Sn", 0.7611, 0.0068, 0.8288], ["Sn", 0.2095, 0.5387, 0.7708], ["O", 0.4611, 0.2898, 0.6769], ["O", 0.5367, 0.7089, 0.6841], ["Sn", 0.2073, 0.3666, 0.8241], ["N", 0.6757, 0.8423, 0.6344], ["N", 0.1016, 0.1803, 0.8004], ["O", 0.7594, 0.6848, 0.9144], ["O", 0.8445, 0.3677, 0.6761], ["N", 0.9937, 0.4814, 0.9581], ["N", 0.1874, 0.3369, 0.9577], ["N", 0.9871, 0.5862, 0.7582], ["Sn", 0.5844, 0.1866, 0.6661], ["O", 0.8841, 0.7929, 0.7408], ["O", 0.5593, 0.9242, 0.8422], ["Sn", 0.8827, 0.9597, 0.7597], ["O", 0.5085, 0.0138, 0.6325], ["O", 0.9703, 0.2235, 0.6902], ["O", 0.8095, 0.4518, 0.9112], ["O", 0.3013, 0.1566, 0.6303], ["O", 0.9074, 0.9963, 0.855], ["O", 0.5358, 0.7541, 0.7914], ["Sn", 0.8436, 0.3153, 0.9324], ["Sn", 0.5662, 0.2071, 0.7682], ["N", 0.1991, 0.1548, 0.9132], ["N", 0.9046, 0.899, 0.6867], ["O", 0.2848, 0.7877, 0.8557], ["O", 0.2089, 0.9594, 0.6868], ["O", 0.7059, 0.7021, 0.853], ["N", 0.7085, 0.9019, 0.7359], ["O", 0.3314, 0.286, 0.7325], ["O", 0.8128, 0.6569, 0.6318], ["O", 0.0088, 0.8028, 0.8672], ["O", 0.6444, 0.5108, 0.7968], ["Hf", 0.8538, 0.8219, 0.8799], ["O", 0.8762, 0.188, 0.6334], ["Sn", 0.5228, 0.4056, 0.7121], ["Sn", 0.2766, 0.9265, 0.7803], ["Sn", 0.2058, 0.9945, 0.9342], ["O", 0.685, 0.8239, 0.962], ["O", 0.7981, 0.6323, 0.966], ["O", 0.6817, 0.354, 0.6345], ["Sn", 0.0156, 0.3646, 0.655], ["Sn", 0.5168, 0.8617, 0.6553], ["N", 0.1362, 0.5268, 0.6825], ["Sn", 0.718, 0.5457, 0.8359], ["N", 0.358, 0.1529, 0.9608], ["O", 0.681, 0.0024, 0.6781], ["O", 0.4017, 0.4483, 0.9016], ["O", 0.0048, 0.3083, 0.9127]]}, "definitions": "The barrier for holes is the channel's valence edge less the insulator's, and that for electrons is the insulator's conduction edge less the channel's. By our own rule, the glass's valence edge passes over one filled level for every 20 anions, which in oxides usually puts it 0.2 to 0.7 eV under the highest, and with nitrogen can put it further. Its conduction edge passes over up to as many empty levels that are spread over fewer than ten atoms.", "notes_on_the_results": {"known_limit": "Against 12 measured cases on GaN and SiC, ten of this method's conduction edges were within about 0.8 eV, as often high as low. MgO's was about 3 eV too low, and that of an oxide of Al and Ti 1.5 eV too high. So a change in the barrier for electrons between insulators was no better than predicting none. "}, "run_times": ["r²SCAN and HSE06 on the channel's crystal (4 atoms): 11 s on 16 vCPUs (Intel Xeon).", "melt, quench and vibrations of the glass with PET-MAD, 6 runs (112 atoms): 2,591 to 2,926 s each on 4 vCPUs (AMD EPYC).", "r²SCAN relaxation of the glass in the DFT code, 6 runs (112 atoms): 140 to 654 s each on 16 vCPUs (AMD EPYC, Intel Xeon).", "levels of the glass in the DFT code, once with HSE06 and twice with dielectric-dependent PBE0, 5 runs (112 atoms): 381 to 610 s each on 16 vCPUs (AMD EPYC, Intel Xeon).", "melt and quench of the insulator on the channel with PET-MAD, 10 runs (291 atoms): 1,044 to 2,365 s each on 16 vCPUs (AMD EPYC).", "r²SCAN relaxation of the stack in the DFT code, 10 runs (381 atoms): 440 to 945 s each on 16 vCPUs (AMD EPYC, Intel Xeon)."]}